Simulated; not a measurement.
{"formula": "Sr4SnSi3", "space_group": "Pmm2", "property": "plasma frequency and Fermi velocity", "method": {"name": "r²SCAN", "program": "The DFT code and BoltzTraP2 26.3.1", "known_error": "In our tests on 28 metals, its plasma frequencies missed the measured ones by 13% in the median and were mostly too high, most of all in the magnets Fe and FeSn, at 1.7 and 2.6 times the measured."}, "notes": ["BoltzTraP2 interpolated the bands from 168 irreducible k-points. The sums over the Fermi surface are at 300 K, without spin–orbit coupling. The plasma frequency is Drude's, unscreened. All electrons are taken to have one mean free path λ, which isn't calculated. Correlations that make electrons heavier are left out."], "values": {"plasma_frequency_eV": 2.24, "rms_fermi_velocity_1e5_m_per_s": 4.18, "resistivity_times_mean_free_path_1e-16_ohm_m2": 44.7, "lowest_plasma_frequency_eV": 1.05, "highest_plasma_frequency_eV": 2.99, "resistivity_times_mean_free_path_along_best_axis_1e-16_ohm_m2": 25.9, "resistivity_times_mean_free_path_along_worst_axis_1e-16_ohm_m2": 169}, "structure": {"cell": {"a": 4.186, "b": 4.894, "c": 11.532}, "sites": [["Sr", "1a", 0, 0, 0], ["Sr", "1b", 0, 0.5, 0.4841], ["Sr", "1c", 0.5, 0, 0.2649], ["Sr", "1d", 0.5, 0.5, 0.7728], ["Sn", "1a", 0, 0, 0.6982], ["Si", "1b", 0, 0.5, 0.1927], ["Si", "1c", 0.5, 0, 0.5506], ["Si", "1d", 0.5, 0.5, 0.0683]], "relaxed_in": "r²SCAN", "starting_structure": "a calculated one, made by putting other elements into a structure from the Materials Project or the Crystallography Open Database and relaxing it with the learned potential PET-OMat"}, "ground_state": {"method": "r²SCAN", "program": "dft", "energy_above_hull_meV_per_atom": 32, "magnetic_order": "none"}, "notes_on_the_results": {"notes": ["The plasma frequency is 2.99 eV along a, 2.22 along b and 1.05 along c, with a root mean square of 2.24. On their own k-mesh, these sums have 0.32 states per eV and atom at the Fermi level.", "The resistivity times λ is 25.9 × 10⁻¹⁶ Ω m² along a, 44.3 along b and 169 along c, with a harmonic mean of 44.7."]}, "run_times": {"this_property": ["r²SCAN single point with band energies (8 atoms, 192 k-points, bands at 64 k-points): 27 s on 4 vCPUs (AMD EPYC).", "r²SCAN single point with band energies, 2 runs (8 atoms, 192 k-points): 10 s (bands at 168 k-points) and 10 s (bands at 320 k-points) on 16 vCPUs (AMD EPYC).", "BoltzTraP2, band interpolation and Boltzmann transport, 2 runs (8 atoms, 4 bands): 3 s (64 irreducible k-points) and 3 s (168 irreducible k-points) on 4 vCPUs (AMD EPYC).", "Together these used 7.5 vCPU-minutes."]}}